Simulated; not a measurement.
{"formula": "Li4CuOsO6", "space_group": "C2", "property": "Mössbauer parameters", "of": {"nucleus": "189Os"}, "method": {"name": "r²SCAN", "program": "dft", "known_error": "These runs use the DFT code's usual PAW data, as the ground state did."}, "notes": ["The parameters are for atoms at rest. Velocities are for the γ ray of 36.2 keV. They are calculated without the U, on the structure and in the magnetic order that r²SCAN+U gave. The coupling is eQVzz, for the ground level's tabulated quadrupole moment Q of +860 mb (Stone, IAEA, INDC(NDS)-0833, 2021).", "The hyperfine field rests on the calculated magnetic order, leaves out its orbital and dipolar parts, which can be as large, and isn't given as a value. It has hardly been tested at this nucleus, and may be several times off.", "The isomer shift is against a source of ¹⁸⁹Ir, from the density at the nucleus by a straight line that is fitted to the measured shifts of 5 sites. So few sites, none of them in an alloy, make the known error itself unsure, and three of them are complex ions, which we calculated in salts of our own choice. We haven't compared this nucleus's calculated couplings with measured ones.", "Spin–orbit coupling is left out, which can move the gradients at and beside Os. In our tests it moved some heavy elements' by next to nothing, and Bi's in Bi₂Se₃ by over half.", "The gradients are those of the magnetic state, whose order, uneven filling of the orbitals or slight distortion can give a site a gradient or an asymmetry that the structure's symmetry forbids.", "The gradient at Os depends on how its open d shell is filled, which spin–orbit coupling, left out here, can change. In our tests on four salts of Fe with nearly degenerate d orbitals, the splittings were mostly 1.6 to 3 times too large.", "The remaining notes are on the crystal's structure and ground state.", "The magnetic orders were compared without spin–orbit coupling, which is strong on Os, and can change which is lowest.", "r²SCAN+U can choose the wrong magnetic order, or give one to a crystal that really has none."], "caution": "The crystal's structure or ground state is in some doubt; see the notes after the results.", "values": {"sites": {"Os": {"isomer_shift_mm_per_s": -1.0, "quadrupole_coupling_mm_per_s": -5.81, "Vzz_1e21_V_per_m2": -8.15, "asymmetry": 0.12, "Vzz_axis": "at 80° to its shortest bond (to O)", "contact_hyperfine_field_T": null}}}, "structure": {"cell": {"a": 5.308, "b": 8.613, "c": 5.177, "beta": 113.66}, "sites": [["Li", "2a", 0, 0, 0], ["Li", "2a", 0, 0.3227, 0], ["Li", "2a", 0, 0.6609, 0], ["Li", "2b", 0, 0.1517, 0.5], ["Cu", "2b", 0, 0.8272, 0.5], ["Os", "2b", 0, 0.4855, 0.5], ["O", "4c", 0.2338, 0.4873, 0.2844], ["O", "4c", 0.2254, 0.6519, 0.7338], ["O", "4c", 0.2267, 0.3388, 0.7525]], "relaxed_in": "r²SCAN+U (U = 3 eV on Cu)", "starting_structure": "a calculated one from the Open Quantum Materials Database"}, "ground_state": {"method": "r²SCAN+U", "program": "dft", "energy_above_hull_meV_per_atom": 28, "magnetic_order": "antiferromagnetic"}, "notes_on_the_results": {"notes": ["At Os the calculation gives a contact hyperfine field of size 69.3 T.", "By Löwdin's projections in the DFT code, Os's d orbitals hold 5.64 electrons, and dxy + dx²−y² − (dxz + dyz)/2 − dz² is −0.27, with z along the axis of Vzz. These counts move charge from anions to cations, so they compare only between sites with like neighbours, and to about 0.03 electron. A positive imbalance makes Vzz more positive, but uneven p orbitals, which aren't counted, often outweigh it.", "The remaining notes are on the crystal's structure and ground state.", "The electrons with a U may settle in several states, and this is the lowest that a search found in this cell.", "The crystal has moments on Os, which has no U, and in our tests on such compounds so narrow a gap in r²SCAN+U was typically a seventh of HSE06's."]}, "run_times": {"this_property": ["r²SCAN single point with electric field gradients (24 atoms, 180 k-points, spin-polarised): 82 s on 4 vCPUs (Intel Xeon).", "r²SCAN single point (24 atoms, 42 k-points, spin-polarised): 1.9 min on 4 vCPUs (Intel Xeon).", "r²SCAN single point, 2 runs (24 atoms, 180 k-points, spin-polarised): 83 s to 1.7 min each on 16 vCPUs (Intel Xeon).", "Together these used 63 vCPU-minutes."]}}